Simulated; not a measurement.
{"formula": "PdP2", "space_group": "C2/c", "property": "electric field gradients and quadrupole couplings", "method": {"name": "r²SCAN", "program": "dft", "known_error": "In our tests on 74 crystals, 83 quadrupole couplings of various elements lay typically 10% from the measured ones, and within 25% four times in five, though small ones can be far off."}, "notes": ["The gradients are for atoms at rest. Vzz is the tensor's principal value of largest size."], "values": {"sites": {"Pd": {"Vzz_1e21_V_per_m2": null}, "P": {"Vzz_1e21_V_per_m2": -6.35, "asymmetry": 0.65, "Vzz_axis": "at 88° to its shortest bond (to P)"}}}, "structure": {"cell": {"a": 6.895, "b": 5.864, "c": 5.887, "beta": 121.67}, "sites": [["Pd", "4c", 0.25, 0.25, 0], ["P", "8f", 0.1862, 0.1241, 0.334]], "relaxed_in": "r²SCAN", "starting_structure": "a calculated one from the Materials Project"}, "ground_state": {"method": "r²SCAN", "program": "dft", "energy_above_hull_meV_per_atom": 0, "magnetic_order": "none"}, "notes_on_the_results": {"notes": ["In 10²¹ V/m², Vzz comes out as +4.97 (asymmetry 0.24) at Pd. That isn't given as a value, since it's what is left of large parts that cancel, on which our codes have disagreed.", "By Löwdin's projections, P's p orbital along the axis of Vzz holds 1.35 electrons, and the two across it 1.05 each on average. These counts move charge from anions to cations, so they compare only between sites with like neighbours, and to about 0.03 electron. They can explain a change of tens of percent in a gradient, but no smaller one.", "The remaining notes are on the crystal's structure and ground state.", "At its size, the gap in r²SCAN is typically 20 to 40% too narrow, by our tests, and can be under half the real one."]}, "run_times": {"this_property": ["r²SCAN single point with electric field gradients (6 atoms, 384 k-points): 9 s on 4 vCPUs (Intel Xeon).", "r²SCAN single point (6 atoms, 384 k-points): 6 s on 4 vCPUs (AMD EPYC).", "Together these used 60 vCPU-seconds."]}}